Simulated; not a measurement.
{"formula": "LuNiP", "space_group": "P6_3/mmc", "property": "band gap", "method": {"name": "HSE06, without phonons or spin–orbit coupling", "program": "dft", "known_error": "In our tests HSE06 closed several narrow gaps, of up to 0.3 eV, and an optical one of 0.75 eV. A zero can also be false where the real crystal has a lower symmetry."}, "structure": {"cell": {"a": 3.828, "c": 15.004}, "sites": [["Lu", "2a", 0, 0, 0], ["Lu", "2b", 0, 0, 0.25], ["Ni", "4f", "1/3", "2/3", 0.1302], ["P", "4f", "1/3", "2/3", 0.6217]], "relaxed_in": "r²SCAN", "starting_structure": "a calculated one from the Materials Project"}, "values": {"band_gap_eV": 0.0}, "ground_state": {"method": "r²SCAN", "program": "dft", "energy_above_hull_meV_per_atom": 0, "band_gap_eV": 0.0, "magnetic_order": "none"}, "run_times": {"this_property": ["HSE06 single point with band energies (12 atoms, 98 k-points, bands at 5 k-points): 2.3 min on 16 vCPUs (AMD EPYC)."]}}